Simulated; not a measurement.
{"fragment": "hfac", "formula": "C5HO2F6", "abbreviations": {"hfac": "hexafluoroacetylacetonate, C5HO2F6"}, "face": "Ru(0001)", "about": "Part of a network of reactions for the thermal atomic layer deposition of Ru on itself. The slab was cut from the crystal at rev-vdW-DF2's lattice (a = 2.711, c = 4.276 Å), and is 6.4 Å thick, with its lowest 50% of atoms held. In rev-vdW-DF2's tests of this slab with Cl, CO and an adatom, a finer k-mesh than the energies' moved an energy of adsorption by up to 0.01 eV (0.5%), a wider cell (where the site was the same) by 0.01 eV (0.6%), and more held layers by 0.07 eV (3.3%), where the percentages are of those energies' mean size.", "method": "Plane-wave PAW DFT. rev-vdW-DF2 made the structures and vibrations, from starts that learned potentials proposed, and r²SCAN+rVV10, optB88-vdW and RPBE are single points on those structures. optB88-vdW is close kin to rev-vdW-DF2, so their agreement shows little, and RPBE has no dispersion, so it binds large fragments too weakly. A star marks what is adsorbed. Each fragment is alone in its cell on a clean face, where a film that grows is crowded and rough. Energies are electronic, with no zero-point energy unless they say so. The slab is Ru100, with its lowest 50 atoms held, in a cell of 1.59 nm² by 25 Å, with a dipole correction. Its k-mesh is 2×2 shifted for structures and 3×3 shifted for energies, which are extrapolated from a Gaussian smearing of 0.2 eV. Each energy had a search for lower electronic states. rev-vdW-DF2's also tested for a magnet, and the other methods have spin only where it found one. Free molecules and solids were relaxed in rev-vdW-DF2 too, in cells and meshes of their own, and each method has one cutoff for them and the slab. Atoms count as bonded within 1.22 times the sum of their covalent radii plus 0.1 Å, and hollows of different stacking aren't told apart. Wavenumbers are with the slab held still, so by the reduced mass the stretch of a bond to one of its atoms is too low, by up to about half where that atom is much the lighter.", "search": "The learned potential PET-MAD relaxed 64 starts, which were made by docking it at random sites. It then tried 32 changes to the lowest. Another learned potential relaxed 96 more starts. DFT relaxed 7 of the proposed structures.", "known_errors": ["Against 9 binding energies of H, O and small molecules on Ru, Rh and Ir, derived from measurements, the mean absolute error was 0.33 eV (29% of the mean size) in rev-vdW-DF2, 0.49 (43%) in r²SCAN+rVV10, 0.33 (29%) in optB88-vdW and 0.29 (25%) in RPBE. In rev-vdW-DF2, all of them were too strong. RPBE's error is mostly that of NH₃ and two alkanes, which it binds too weakly or not at all. In rev-vdW-DF2, 7 differences between them of over 0.2 eV (0.61 on average) were 25% off, and 100% had the right sign. So rev-vdW-DF2 missed our pass mark (0.2 eV and 25%, with differences under 50% off and 85% right in sign). Trends between faces are barely tested. No measured case had a halogen, a precursor or a large ligand, or was on Mo or a compound.", "A random 75 early fragments were searched again, about three times as hard and from another seed. In rev-vdW-DF2 that found a state over 0.1 eV lower (3% of a mean formation energy) in 6 of them, by at most 0.8 eV. The larger ones among them had had about 50 to 65 starts on PET-MAD, where later ones have 112."], "first_starts_that_became_something_else_on_PET-MAD": {"CF2C(O)CHC(CF3)O* + F*": 1}, "formation_energy_eV": {"reaction": "2 H2O(g) + 5 CH4(g) + 6 HF(g) → hfac* + 14.5 H2(g)", "rev-vdW-DF2": 7.62, "r²SCAN+rVV10": 7.88, "optB88-vdW": 7.37, "RPBE": 11.31, "range": "3.94 eV, 46% of their mean size (0.51 eV without RPBE)", "signs": "agree"}, "in_rev-vdW-DF2": {"bonded": "O to 2 Ru (×2); C to 1 Ru (×2); C to 2 Ru", "bonds_to_the_slab_Å": {"O1–Ru(s)": [2.15, 2.18], "C2–Ru(s)": [2.13], "C3–Ru(s)": [2.48, 2.48], "C5–Ru(s)": [2.13], "O6–Ru(s)": [2.15, 2.18]}, "own_bonds_Å": {"O1–C2": 1.39, "C2–C3": 1.46, "C3–C5": 1.46, "C5–O6": 1.39, "C5–C7": 1.53, "C7–F8": 1.37, "C7–F9": 1.35, "C7–F10": 1.35, "C2–C11": 1.53, "C11–F12": 1.35, "C11–F13": 1.37, "C11–F14": 1.35}, "bader_charge_e": -1.4, "bader_charges_e": {"O1": -0.96, "C2": 0.43, "C3": -0.12, "C5": 0.43, "O6": -0.96, "C7": 1.74, "F8": -0.64, "F9": -0.61, "F10": -0.64, "C11": 1.73, "F12": -0.61, "F13": -0.64, "F14": -0.64}, "work_function_eV": {"clean": 5.29, "with_it": 5.46}, "d_band_centre_of_the_bonded_atoms_when_clean_eV": -1.46, "largest_move_of_a_slab_atom_Å": 0.14, "wavenumbers_cm-1": "47 51 57 60 63 88 133 163 197 230 230 277 325 348 351 371 383 445 451 490 513 545 557 608 642 683 736 756 777 875 962 970 1045 1051 1085 1090 1156 1162 1210 1220 1380 3085", "poses_and_their_eV_above_it_on_the_structures_mesh": [["O to 2 Ru (×2); C to 1 Ru (×2); C to 2 Ru", 0.0], ["O to 2 Ru (×2); C to 1 Ru (×2); C to 2 Ru", 0.08], ["O to 1 Ru; C to 1 Ru (×3); O to 2 Ru", 0.09], ["O to 1 Ru (×2); C to 1 Ru (×3)", 0.37]], "structure_Å": "O1 0.00 0.00 1.74; C2 -1.23 -0.59 2.00; C3 -2.43 0.23 2.10; H4 -3.26 -0.25 2.62; C5 -2.54 1.68 2.00; O6 -1.41 2.45 1.74; C7 -3.44 2.32 3.05; F8 -3.84 3.58 2.71; F9 -2.78 2.44 4.23; F10 -4.56 1.60 3.28; C11 -1.13 -1.69 3.05; F12 -0.69 -1.19 4.23; F13 -0.24 -2.67 2.70; F14 -2.32 -2.29 3.28; Ru(s) 0.83 -0.99 0.03; Ru(s) -0.46 1.37 0.11; Ru(s) -1.94 -1.06 0.04; Ru(s) -3.31 1.31 0.04; Ru(s) -1.86 3.66 0.03"}, "run_times": ["a search for a fragment's poses with the learned potential PET-MAD (114 atoms): 372 s on 16 vCPUs (AMD EPYC).", "relaxations with a learned potential, and not DFT (114 atoms): 21 s on one shared H100.", "rev-vdW-DF2 relaxation of a slab, 8 runs (100 to 114 atoms): 82 to 406 s each on 16 vCPUs (AMD EPYC, Intel Xeon).", "rev-vdW-DF2 single point on a slab, with a search for lower electronic states, 3 runs (100 to 114 atoms): 47 to 838 s each on 16 vCPUs (AMD EPYC).", "r²SCAN+rVV10 single point on a slab, with a search for lower electronic states, 2 runs (100 to 114 atoms): 266 to 1,095 s each on 16 vCPUs (AMD EPYC, Intel Xeon).", "optB88-vdW single point on a slab, with a search for lower electronic states, 2 runs (100 to 114 atoms): 78 to 162 s each on 16 vCPUs (AMD EPYC, Intel Xeon).", "RPBE single point on a slab, with a search for lower electronic states, 2 runs (100 to 114 atoms): 54 to 142 s each on 16 vCPUs (AMD EPYC, Intel Xeon).", "a run of the DFT code that needed more memory (114 atoms): 983 s on 16 vCPUs (AMD EPYC).", "rev-vdW-DF2 single point on a slab, with a search for lower electronic states (114 atoms): 1,476 s on 32 vCPUs (Intel Xeon).", "rev-vdW-DF2 force constants of an adsorbate by finite differences in the DFT code, 3 runs (114 atoms): 1,054 to 1,229 s each on 16 vCPUs (AMD EPYC)."]}